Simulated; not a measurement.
{"material": "amorphous Ge₂₄Se₇₆", "family": "selector and phase-change alloys", "design": {"base": "Se", "second": "Ge", "second_percent": 24, "third": null, "third_percent": 0, "fourth": null, "fourth_percent": 0}, "nominal_atomic_percent": {"Ge": 24.0, "Se": 76.0}, "method": "One cell of this glass, which learned potentials quenched from the melt and DFT then relaxed. One cell's values scatter about the glass's. The melts were cooled under a load, which was chosen to bring six trial glasses near their measured densities. So fast a quench leaves more disorder than a real glass has, and the composition may really crystallise or unmix. VASP then calculated the cells in r²SCAN+rVV10 at one k-point, without spin. A cell counts as relaxed if no force is over 0.15 eV/Å. A learned potential proposes how the ions follow a strain or a field, and directions in which it slides are pinned. That can leave one cell's modulus a fifth too high. The moduli are Voigt's averages, an upper bound. Neighbours are counted within 0.4 Å of the sum of their covalent radii but not across four-membered rings, and their means are over the atoms. The mean bond length averages each kind of bond's median. The formation energy is from the elements' crystals and molecules, whose runs had their own cutoff and k-meshes, with no correction. The electrons' responses are plain r²SCAN's. The spectrum is of independent electrons on a finer mesh, with the empty bands raised by HSE06's shift. Tauc's line is fitted where α is 100,000 to 400,000 per cm. The index is at 1550 nm, from that spectrum alone. The index leaves out the defects' absorption, below the Tauc gap or under 0.25 eV in r²SCAN. A nearly gapless cell's index can be a fifth from the others'.", "check_against_measurements": {"summary": "Against measurements on chalcogenide films and glasses, this method's mean error, and its root-mean-square error in a change, were: density 3% low and 4% (32 cases, and 1 with no value); Young's modulus 14% low and 20% (32 cases); index 7% high and 11% (18 cases); dielectric constant κ 4% high and 24% (8 cases, and 2 with no value); Tauc gap 22% low and 29% (27 cases). Over amorphous materials of all sorts, they were 1% high and 2% for 50 bond lengths, and 1% high and 13% for 53 coordination numbers. Between like materials the Tauc gap did no better than predicting no change. There were too few cases to judge dielectric constant κ. No formation energy or thermal conductivity was compared.", "properties": {"density": {"bar": "met", "least_change_taken_as_resolved": "10%"}, "Young's modulus": {"bar": "missed, with an error in a change of 20%, against a bar of 13% and 44% for predicting no change", "least_change_taken_as_resolved": "22%"}, "refractive index": {"bar": "missed, with an error in a change of 11%, against a bar of 3.5% and 22% for predicting no change", "least_change_taken_as_resolved": "13%"}, "mean bond length": {"bar": "missed, with an error in a change of 2.7% among films, against a bar of 2% and 22% for predicting no change", "least_change_taken_as_resolved": "4%"}, "mean coordination number": {"bar": "missed, with an error in a change of 13% (15% among films), against a bar of 10% and 69% for predicting no change", "least_change_taken_as_resolved": "17%"}}, "failed": {"Tauc gap, between like materials": "an error in a change of 29%, against a bar of 9% and 24% for predicting no change"}}, "atoms_in_the_cell": {"Ge": 24, "Se": 76}, "density_g_per_cm3": 4.032, "youngs_modulus_gpa": 13.205, "mean_coordination": 2.48, "mean_bond_length_angstrom": 2.372, "formation_energy_ev_per_atom": -0.143, "static_dielectric_constant": 7.15, "refractive_index": 2.367, "tauc_gap_ev": 1.927, "bulk_modulus_gpa": 10.135, "shear_modulus_gpa": 5.147, "electronic_dielectric_constant": 5.606, "hse06_gap_between_levels_at_gamma_ev": 2.186, "failures": [], "structure_from_the_learned_potential": {"cubic_cell_side_angstrom": 14.687, "positions_angstrom": {"Ge": [[4.735, 14.257, 4.29], [9.177, 8.916, 4.995], [6.637, 2.33, 2.853], [3.095, 1.736, 1.895], [11.393, 10.076, 0.721], [9.371, 9.404, 8.471], [7.322, 9.031, 11.249], [0.223, 6.829, 10.691], [10.901, 6.94, 2.38], [13.731, 4.389, 12.133], [1.335, 9.195, 8.459], [9.085, 6.077, 7.217], [12.65, 3.931, 0.815], [12.955, 12.927, 13.999], [5.736, 3.265, 14.319], [4.59, 14.274, 11.203], [7.9, 9.048, 1.652], [11.929, 1.533, 13.026], [9.14, 2.821, 5.548], [1.387, 8.36, 5.164], [4.724, 14.105, 7.746], [9.907, 1.03, 8.686], [12.82, 0.564, 6.797], [2.532, 9.232, 2.056]], "Se": [[7.001, 6.544, 13.812], [5.914, 7.201, 11.782], [4.493, 10.528, 1.872], [11.875, 5.006, 13.508], [0.782, 2.169, 2.246], [4.927, 12.017, 5.02], [12.373, 1.374, 4.601], [3.061, 2.792, 10.273], [7.667, 7.272, 5.737], [5.278, 5.523, 0.341], [5.592, 6.123, 8.259], [12.202, 7.852, 0.658], [0.356, 4.143, 0.972], [10.701, 7.447, 8.258], [7.619, 5.3, 8.975], [6.177, 3.339, 11.995], [2.972, 4.573, 6.024], [2.231, 7.294, 9.584], [9.016, 1.141, 10.905], [4.032, 4.327, 11.713], [6.893, 0.06, 3.44], [11.854, 1.706, 0.712], [10.215, 10.555, 10.379], [4.687, 4.017, 7.445], [13.45, 8.703, 10.513], [14.113, 2.083, 12.242], [4.066, 0.96, 6.086], [9.649, 10.663, 6.514], [11.59, 4.711, 2.808], [6.38, 10.799, 12.528], [3.788, 1.868, 14.342], [7.035, 9.251, 8.908], [12.258, 13.071, 7.518], [2.752, 13.076, 8.658], [3.557, 8.21, 6.146], [3.02, 6.945, 2.652], [2.537, 0.826, 11.455], [3.98, 12.089, 10.428], [1.017, 2.207, 8.095], [10.091, 1.031, 4.282], [0.294, 13.544, 12.916], [3.027, 14.17, 2.663], [12.35, 11.209, 2.57], [9.645, 8.653, 11.646], [2.088, 12.696, 14.155], [11.347, 8.263, 4.297], [12.559, 13.37, 1.635], [0.87, 5.776, 12.73], [0.234, 10.491, 10.113], [7.664, 2.454, 0.71], [2.491, 10.54, 13.342], [5.709, 8.837, 0.682], [9.97, 13.464, 7.888], [4.436, 3.193, 3.167], [3.161, 10.214, 7.362], [14.411, 8.53, 6.83], [7.813, 10.274, 3.648], [6.28, 12.568, 6.868], [13.314, 5.214, 9.954], [12.058, 1.987, 8.561], [5.868, 0.56, 9.454], [10.621, 4.577, 6.191], [1.226, 9.186, 0.043], [10.241, 2.87, 11.963], [0.472, 0.603, 6.458], [7.604, 12.772, 11.961], [0.993, 6.495, 3.749], [7.546, 3.99, 4.268], [11.401, 13.99, 12.538], [1.245, 10.257, 3.757], [0.924, 4.358, 7.233], [8.073, 1.946, 7.457], [9.117, 10.382, 0.125], [6.066, 14.132, 13.074], [12.543, 10.685, 13.447], [8.577, 6.78, 1.944]]}}, "structure_relaxed_by_dft": {"cubic_cell_side_angstrom": 14.721, "positions_angstrom": {"Ge": [[4.72, 14.326, 4.319], [9.23, 8.916, 5.012], [6.603, 2.416, 2.881], [3.09, 1.775, 1.854], [11.378, 10.086, 0.71], [9.425, 9.427, 8.513], [7.317, 9.083, 11.287], [0.315, 6.839, 10.776], [10.908, 6.943, 2.345], [13.826, 4.374, 12.187], [1.44, 9.148, 8.496], [9.065, 6.109, 7.252], [12.676, 3.918, 0.803], [13.001, 12.945, 14.026], [5.739, 3.284, 14.31], [4.622, 14.27, 11.244], [7.904, 9.074, 1.681], [11.967, 1.52, 13.034], [9.086, 2.915, 5.549], [1.452, 8.303, 5.186], [4.686, 14.041, 7.791], [9.846, 1.092, 8.673], [12.764, 0.677, 6.807], [2.547, 9.26, 2.106]], "Se": [[7.06, 6.555, 13.838], [5.966, 7.202, 11.792], [4.506, 10.576, 1.885], [11.926, 4.981, 13.524], [0.768, 2.145, 2.21], [4.972, 12.057, 4.947], [12.323, 1.559, 4.638], [3.182, 2.727, 10.205], [7.648, 7.36, 5.802], [5.315, 5.558, 0.303], [5.59, 6.158, 8.206], [12.156, 7.848, 0.578], [0.351, 4.156, 0.997], [10.711, 7.439, 8.301], [7.604, 5.385, 9.021], [6.262, 3.358, 12.0], [2.925, 4.49, 6.084], [2.335, 7.257, 9.661], [9.019, 1.112, 10.927], [4.129, 4.32, 11.613], [6.904, 0.176, 3.567], [11.885, 1.684, 0.702], [10.313, 10.537, 10.425], [4.77, 4.011, 7.392], [13.567, 8.704, 10.548], [14.193, 2.058, 12.315], [3.939, 0.876, 6.158], [9.768, 10.653, 6.535], [11.597, 4.712, 2.777], [6.366, 10.822, 12.599], [3.762, 1.908, 14.328], [7.074, 9.366, 8.945], [12.14, 13.203, 7.419], [2.746, 13.0, 8.743], [3.655, 8.19, 6.099], [3.116, 6.973, 2.656], [2.583, 0.817, 11.444], [4.013, 12.058, 10.523], [0.982, 2.13, 8.223], [10.047, 1.139, 4.278], [0.304, 13.529, 12.902], [3.049, 14.247, 2.643], [12.399, 11.195, 2.534], [9.643, 8.688, 11.7], [2.103, 12.707, 14.164], [11.394, 8.268, 4.253], [12.518, 13.373, 1.607], [0.923, 5.756, 12.826], [0.332, 10.477, 10.126], [7.634, 2.462, 0.727], [2.469, 10.524, 13.399], [5.703, 8.858, 0.724], [9.837, 13.644, 7.68], [4.387, 3.247, 3.161], [3.245, 10.169, 7.349], [14.543, 8.391, 6.899], [7.854, 10.3, 3.689], [6.262, 12.56, 6.847], [13.416, 5.234, 10.02], [11.996, 2.066, 8.595], [5.908, 0.459, 9.46], [10.602, 4.639, 6.162], [1.184, 9.24, 0.125], [10.247, 2.838, 11.989], [0.39, 0.681, 6.463], [7.628, 12.785, 12.052], [1.048, 6.502, 3.683], [7.511, 4.111, 4.254], [11.444, 14.003, 12.552], [1.267, 10.253, 3.834], [1.003, 4.338, 7.455], [8.015, 2.074, 7.481], [9.096, 10.407, 0.13], [6.089, 14.182, 13.13], [12.538, 10.712, 13.468], [8.565, 6.801, 1.988]]}}, "run_times": ["melt and quench on a learned NEP in LAMMPS, and an anneal on PET-MAD-S 1.6, 6 runs (100 atoms): 842 to 1,371 s each on 4 vCPUs (AMD EPYC).", "r²SCAN+rVV10 relaxation in VASP, 6 runs (100 atoms): 357 to 792 s each on 16 vCPUs (AMD EPYC, Intel Xeon).", "r²SCAN response to a field in VASP, 4 runs (100 atoms): 1,113 to 3,768 s each on 16 vCPUs (AMD EPYC, Intel Xeon).", "r²SCAN+rVV10 force constants in VASP, 4 runs (100 atoms): 443 to 735 s each on 16 vCPUs (AMD EPYC, Intel Xeon).", "r²SCAN+rVV10 elastic constants in VASP, 6 runs (100 atoms): 684 to 1,395 s each on 16 vCPUs (AMD EPYC, Intel Xeon).", "HSE06 levels in VASP, 4 runs (100 atoms): 178 to 234 s each on 16 vCPUs (AMD EPYC, Intel Xeon).", "r²SCAN optical spectrum in VASP, 4 runs (100 atoms): 435 to 684 s each on 16 vCPUs (AMD EPYC, Intel Xeon)."]}